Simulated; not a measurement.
{"formula": "Cu2Sb", "space_group": "P4/nmm", "property": "electric field gradients and quadrupole couplings", "method": {"name": "r²SCAN", "program": "dft", "known_error": "In our tests on 74 crystals, 83 quadrupole couplings of various elements lay typically 10% from the measured ones, and within 25% four times in five, though small ones can be far off."}, "notes": ["The gradients are for atoms at rest. Vzz is the tensor's principal value of largest size. A coupling is the size of eQVzz/h, for the isotope's tabulated quadrupole moment Q (Stone, IAEA, INDC(NDS)-0833, 2021). A site's number counts its element's sites in the structure's order.", "Spin–orbit coupling is left out, which can move the gradients at and beside Sb. In our tests it moved some heavy elements' by next to nothing, and Bi's in Bi₂Se₃ by over half."], "caution": "Some of these results are doubtful; see the notes after them.", "values": {"sites": {"Cu1": {"Vzz_1e21_V_per_m2": 0.74, "asymmetry": 0.0, "Vzz_axis": "along c", "isotope": "63Cu", "quadrupole_coupling_size_MHz": 3.96, "highest_NQR_line_MHz": 1.98}, "Cu2": {"Vzz_1e21_V_per_m2": -0.92, "asymmetry": 0.0, "Vzz_axis": "along c (towards a neighbouring Sb)", "isotope": "63Cu", "quadrupole_coupling_size_MHz": 4.91, "highest_NQR_line_MHz": 2.45}, "Sb": {"Vzz_1e21_V_per_m2": -8.17, "asymmetry": 0.0, "isotope": "121Sb", "quadrupole_coupling_size_MHz": 107, "highest_NQR_line_MHz": 32.2}}}, "structure": {"origin_choice": 2, "cell": {"a": 3.999, "c": 6.057}, "sites": [["Cu", "2a", 0.75, 0.25, 0], ["Cu", "2c", 0.25, 0.25, 0.2654], ["Sb", "2c", 0.25, 0.25, 0.7016]], "relaxed_in": "r²SCAN", "starting_structure": "a measured one from the Crystallography Open Database"}, "ground_state": {"method": "r²SCAN", "program": "dft", "energy_above_hull_meV_per_atom": 31, "magnetic_order": "none"}, "notes_on_the_results": {"notes": ["By Löwdin's projections, Cu1's d orbitals hold 9.76 electrons, and dxy + dx²−y² − (dxz + dyz)/2 − dz² is +0.03, with z along the axis of Vzz; Cu2's d orbitals hold 9.78 electrons, and dxy + dx²−y² − (dxz + dyz)/2 − dz² is −0.01, with z along the axis of Vzz. These counts move charge from anions to cations, so they compare only between sites with like neighbours, and to about 0.03 electron. A positive imbalance makes Vzz more positive, but uneven p orbitals, which aren't counted, often outweigh it.", "At Sb, a coarser mesh of k-points may change the gradient by up to a quarter, or by 0.04 × 10²¹ V/m² where it is small."]}, "run_times": {"this_property": ["r²SCAN single point with electric field gradients (6 atoms, 4,046 k-points): 11 s on 16 vCPUs (Intel Xeon).", "r²SCAN single point with electric field gradients (6 atoms, 1,792 k-points): 28 s on 4 vCPUs (AMD EPYC).", "r²SCAN single point (6 atoms, 968 k-points): 32 s on 4 vCPUs (AMD EPYC).", "Together these used 6.9 vCPU-minutes."]}}